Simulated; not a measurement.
{"formula": "BaAl(BO3)F2", "space_group": "P-62c", "property": "surface energy and band edges", "of": {"face": "(1 0 -1 2)", "termination": "F (out of OF), with O (out of OF) at 0.36 Å and F at 1.05 Å beneath it as cut"}, "method": {"name": "r²SCAN on a slab, with HSE06 for the band edges that are marked so", "program": "dft", "known_error": "In our tests on ten faces, ionisation energies were on average 0.4 eV off in HSE06 and 0.8 in r²SCAN, and up to 1.1 and 1.7 too low (MgO), and seven faces' affinities 0.3 and 0.4 eV off on average, and up to 0.9 and 1.2; the surface energy is untested."}, "notes": ["The band edges are the crystal's own, and leave out the face's states in the gap.", "The cut isn't flat, but goes round some atoms.", "The cut breaks 9.7 Ba–F (2.87 Å), 9.7 Ba–O (2.93 Å) and 3.2 Al–O (1.79 Å) bonds per nm², for the two new faces together.", "The slab is bare and stoichiometric. A learned potential (PET-OMat) chose its cut and starting positions, from which r²SCAN relaxed it, with its middle held. A reconstruction may have been missed.", "The remaining notes are on the crystal's structure and ground state.", "The gap in r²SCAN is typically 20 to 30% too narrow, by our tests."], "caution": "Some of these results are doubtful; see the notes after them.", "structure": {"cell": {"a": 4.887, "c": 9.373}, "sites": [["Ba", "2a", 0, 0, 0], ["Al", "2c", "1/3", "2/3", 0.25], ["B", "2d", "2/3", "1/3", 0.25], ["O", "6h", 0.3829, 0.0555, 0.25], ["F", "4f", "1/3", "2/3", 0.0538]], "relaxed_in": "r²SCAN", "starting_structure": "a measured one from the Crystallography Open Database", "slab": {"atoms": 96, "thickness_A": 18.8, "surface_cell": {"a": 4.89, "b": 12.63, "gamma": 90.0}}}, "values": {"surface_energy_J_per_m2": 0.74, "ionisation_energy_eV": 7.91, "electron_affinity_eV": 0.71, "ionisation_energy_hse06_eV": 8.81, "electron_affinity_hse06_eV": 0.51, "gap_at_face_eV": 4.76, "filled_surface_states_above_valence_top_eV": 1.64, "empty_surface_states_below_conduction_bottom_eV": 0.8, "tensile_surface_stress_averaged_over_directions_N_per_m": 0.0, "outer_atoms_move_out_from_slab_middle_A": {"F": -0.17}}, "ground_state": {"method": "r²SCAN", "program": "dft", "energy_above_hull_meV_per_atom": 0, "magnetic_order": "none"}, "notes_on_the_results": {"notes": ["Relaxing moves F atoms by up to 2.4 Å, so the values are of a face that has rearranged, and may no longer end as it was cut.", "The gap is wider than any in our tests, so the band edges may be off by more than in those.", "The remaining notes are on the crystal's structure and ground state.", "The crystal's relaxation began in space group P-6 with 16 atoms in the primitive cell, and ended within 0.03 Å of the higher symmetry of space group P-62c."]}, "run_times": {"this_property": ["The learned potential PET-OMat, first guess at the structure, which DFT may not use (16 atoms): 10 s on 4 vCPUs (AMD EPYC).", "The learned potential PET-OMat, screening and relaxations of candidate slabs, 4 runs: from 3.7 min (at most 128 atoms, 1 face) to 9.5 min (at most 128 atoms, 13 faces) on 16 vCPUs (AMD EPYC), summing to 23 min.", "r²SCAN single point, 6 runs (cell with vacuum): from 20 s (48 atoms, 25 k-points) to 64 s (80 atoms, 15 k-points) on 16 vCPUs (AMD EPYC), summing to 4.1 min.", "r²SCAN single point, 7 runs: from 10 s (16 atoms, 75 k-points) to 54 s (48 atoms, 6 k-points, cell with vacuum) on 4 vCPUs (AMD EPYC), summing to 3.5 min.", "r²SCAN relaxation in a fixed cell, 6 runs (cell with vacuum): from 8 s (32 atoms, 16 k-points, 4 steps) to 64 s (96 atoms, 8 k-points, 8 steps) on 16 vCPUs (AMD EPYC), summing to 4.1 min.", "r²SCAN single point with band energies, 3 runs (cell with vacuum): from 38 s (48 atoms, 25 k-points, bands at 14 k-points) to 2.4 min (96 atoms, 10 k-points, bands at 18 k-points) on 16 vCPUs (AMD EPYC), summing to 5.2 min.", "r²SCAN single point with band energies, 2 runs (16 atoms, bands at 1 k-point): 10 s (32 k-points) and 10 s (75 k-points) on 4 vCPUs (AMD EPYC).", "HSE06 single point with band energies (16 atoms, 32 k-points, bands at 2 k-points): 19 s on 16 vCPUs (AMD EPYC).", "HSE06 single point, 3 runs (cell with vacuum): from 65 s (32 atoms, 9 k-points) to 12 min (48 atoms, 6 k-points) on 16 vCPUs (AMD EPYC), summing to 25 min.", "Together these used 17 vCPU-hours.", "These runs were for 3 cuts of its faces together."]}}